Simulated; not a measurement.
{"material": "amorphous SiO₂/largely crystalline HfO₂ with an oxide layer of 75% Tc and 25% Nb", "family": "dipole layers between amorphous silica and largely crystalline hafnia", "design": {"dopant": "Nb", "codopant": "Tc", "share": 75}, "added_cations_1e14_per_cm2": {"Nb": 1.81, "Tc": 5.44}, "method": "Learned potentials made this structure. NEP89 quenched the two films, and PET-MAD relaxed them, and then, with every mass set to 25 u, melted the middle of the stack at 5000 K, held it at 3200 K for 4.5 ps, cooled it to 1400 K in 9 ps and then to 100 K, and relaxed it. r²SCAN at 500 eV (PAW, Γ point, dipole correction) then relaxed it for up to 12 steps, towards 0.12 eV/Å. Atoms tagged 0 stayed where the potentials put them, and those tagged 2 moved as one body. The undoped stacks' and crystalline oxides' values were calculated beforehand in the DFT code, with the same PAW files. A threshold shift is the vacuum step of a blank, which is the same stack with a layer of HfO₂, less this stack's. In trials with Tc alone, no chain of bonds joined the silica to the hafnia in 8 of 11 cells. The shift of such a cell is that of two separate faces with the oxide between them, and not of a bonded gate stack.", "check_against_measurements": "This method missed its check: for six elements, differences between mean shifts were 0.32 V off, where 0.25 was allowed and predicting no change gives 0.44. That supports a large change's direction, and not its size. The other quantities are unchecked. No measured shift was compared for Nb. No measured shift was compared for Tc.", "limits": "There is no silicon channel, gate metal or fixed charge, and the layer was put at the interface by hand. The potentials have no explicit long-range electrostatics. PET-MAD's energies favour large dipoles more than r²SCAN's do, so it probably exaggerates differences between layers. The slab's free faces can set its gap. The melt's height is fixed by an assumed volume for each oxide, which the added thickness mostly repeats.", "note": "This is one small glass. Its step scatters from glass to glass by 0.6 to 1.2 V, depending on the layer, so only the mean of many is a prediction. A state's shares are as the DFT code divides it among the atoms, and another division would give other shares.", "zero_of_the_shifts": "The blank only adds HfO₂ to HfO₂, which should shift nothing, yet its vacuum step lies 0.26 ± 0.05 V from that of the stack with no layer, for an unknown cause. So the zero of these shifts is unsure by about that much, and those from the blank were mostly more negative than the measured ones.", "r2SCAN": {"vacuum_step_hafnia_less_silica_eV": -0.888, "slab_gap_eV": 1.316, "highest_filled_state_shares": {"O": 0.95, "Si": 0.0, "Hf": 0.05, "Nb": 0.0, "Tc": 0.0}, "lowest_empty_state_shares": {"O": 0.47, "Si": 0.0, "Hf": 0.03, "Nb": 0.0, "Tc": 0.49}, "threshold_shift_V": 0.12, "largest_force_left_eV_per_angstrom": 0.108, "dopants": {"Nb": {"effective_coordination_number": 4.1, "oxygen_bond_angstrom": 1.881, "share_of_its_oxygens_on_Si": 0.12, "share_of_its_oxygens_on_Hf": 0.5}, "Tc": {"effective_coordination_number": 3.89, "oxygen_bond_angstrom": 1.716, "share_of_its_oxygens_on_Si": 0.04, "share_of_its_oxygens_on_Hf": 0.42}}, "Si_O_Si_bridges": 47, "oxygens_on_one_Si": 2, "O_O_bonds": 0}, "structure_from_the_learned_potentials": {"cell_angstrom": [10.5, 10.5, 32.0], "elements": "O Si Si O O Si Si O O Si O O O O O O Si Si O O O O O Si O O O O O Si O O Si Si Si O O O O O Si O Si O O Si O Si O O O O O O Si Si Si O Si O Si O O O O O Si Si Si O O O O O Hf O O O O O Hf O Hf O Hf O O O O Hf O O O O O Hf O Hf Hf O Hf O O Hf Hf O O O O Hf O O Hf O O Hf Hf O Hf Hf O Hf Hf O O O Hf O O O O Hf O Hf O O Hf Hf O O O O O O Nb O Tc Tc O O Tc O Nb O O O O O O O Tc O O O O Tc O O O Tc O O O O O O O O", "tags": "1000100101101101111100110000111110100111001011001001100111001011001001112222122121212212112222211222212112121122122112121111112121122112221111111111111111111111111111111111111111", "positions_angstrom": [[1.868, 2.36, 10.88], [0.858, 0.258, 6.672], [0.683, 7.931, 6.324], [0.767, 7.976, 7.954], [6.411, 5.606, 14.233], [5.648, 7.048, 6.578], [1.409, 3.101, 6.737], [4.148, 6.167, 12.484], [6.904, 7.275, 5.526], [2.653, 1.803, 12.219], [0.031, 9.452, 12.204], [8.52, 2.298, 8.199], [4.23, 2.173, 11.907], [5.182, 10.481, 11.369], [2.857, 6.079, 8.044], [2.358, 0.196, 12.378], [2.524, 6.375, 12.293], [4.966, 1.412, 10.656], [8.828, 7.599, 11.308], [1.891, 9.035, 10.315], [10.346, 3.455, 6.479], [1.143, 9.414, 5.79], [2.242, 2.664, 13.518], [9.291, 9.14, 11.198], [4.306, 6.373, 5.923], [8.108, 4.556, 6.978], [7.948, 8.412, 7.611], [8.141, 2.042, 5.726], [7.908, 9.935, 11.582], [7.665, 2.61, 9.555], [9.195, 5.114, 11.607], [2.175, 6.11, 10.708], [5.327, 6.666, 11.468], [8.178, 8.204, 5.99], [6.395, 9.454, 11.178], [1.36, 10.481, 8.195], [1.685, 6.778, 5.796], [3.893, 1.595, 9.419], [6.46, 9.204, 9.592], [2.164, 7.933, 12.651], [8.206, 0.493, 6.28], [6.148, 6.028, 7.727], [9.061, 3.581, 12.047], [6.993, 0.261, 7.375], [1.718, 5.288, 13.193], [1.64, 9.299, 11.924], [1.627, 2.932, 8.324], [8.802, 3.104, 6.803], [9.902, 9.424, 9.71], [5.395, 8.51, 7.308], [6.852, 3.969, 9.229], [8.769, 2.674, 10.75], [4.627, 6.56, 9.994], [9.749, 0.4, 6.794], [2.838, 5.842, 6.45], [2.703, 2.737, 9.53], [8.241, 6.183, 10.88], [6.728, 5.843, 11.393], [6.639, 9.308, 8.043], [1.596, 1.596, 6.104], [1.15, 3.85, 13.743], [2.412, 4.269, 6.164], [5.838, 8.133, 11.901], [6.459, 1.681, 10.081], [9.667, 7.594, 5.801], [8.064, 9.692, 5.285], [3.286, 5.737, 9.567], [0.899, 9.18, 9.045], [7.376, 5.182, 8.295], [8.341, 6.05, 9.262], [7.729, 3.371, 13.018], [3.521, 4.136, 9.652], [4.653, 6.489, 24.904], [4.322, 8.238, 26.715], [3.174, 9.989, 26.289], [7.131, 4.739, 26.668], [0.977, 4.748, 23.028], [9.576, 8.242, 26.712], [7.174, 9.992, 24.709], [0.598, 1.243, 23.041], [0.51, 1.239, 25.182], [2.711, 1.745, 19.061], [5.767, 4.738, 25.19], [1.419, 5.37, 20.376], [3.177, 2.989, 26.286], [1.879, 4.744, 26.665], [3.349, 3.092, 21.192], [7.18, 6.483, 24.707], [3.694, 4.608, 18.797], [7.584, 2.793, 19.33], [4.65, 2.989, 24.896], [4.648, 9.992, 24.904], [9.901, 6.493, 24.899], [1.878, 1.239, 26.655], [9.575, 4.744, 26.715], [7.017, 9.976, 22.542], [7.46, 7.858, 19.223], [8.43, 6.489, 26.292], [5.765, 1.241, 25.193], [9.573, 1.235, 26.71], [8.428, 2.99, 26.297], [6.07, 2.512, 20.781], [1.925, 2.993, 24.702], [1.879, 2.903, 22.614], [1.874, 6.508, 22.307], [7.18, 2.99, 24.71], [8.444, 9.396, 21.329], [9.901, 2.993, 24.906], [9.403, 6.265, 20.038], [8.723, 9.544, 19.348], [9.894, 9.989, 24.894], [7.134, 8.239, 26.66], [0.83, 6.885, 19.019], [1.925, 9.986, 24.701], [1.929, 6.489, 24.702], [5.32, 6.483, 22.556], [9.767, 1.498, 21.419], [4.319, 1.244, 26.714], [4.144, 8.557, 20.229], [3.177, 6.488, 26.29], [6.018, 4.617, 23.042], [7.074, 2.927, 22.547], [4.483, 1.287, 21.403], [2.343, 9.586, 18.315], [3.558, 5.622, 22.452], [0.65, 10.464, 20.715], [0.516, 4.743, 25.187], [1.134, 3.661, 18.086], [1.881, 8.241, 26.659], [8.534, 3.254, 21.159], [3.132, 1.157, 22.878], [8.428, 9.988, 26.291], [7.131, 1.243, 26.669], [2.056, 9.838, 22.528], [7.538, 6.346, 21.857], [4.321, 4.735, 26.709], [0.514, 8.243, 25.184], [5.763, 8.24, 25.19], [10.133, 5.886, 17.554], [5.404, 7.045, 20.677], [8.286, 1.226, 22.748], [0.768, 2.727, 20.933], [0.717, 3.987, 15.289], [10.318, 8.544, 19.008], [2.372, 3.86, 19.606], [8.62, 1.078, 19.707], [5.263, 0.668, 17.242], [3.682, 7.12, 16.863], [6.196, 3.176, 15.441], [3.106, 10.357, 20.705], [8.886, 9.644, 15.731], [2.277, 7.66, 20.242], [10.248, 4.191, 16.98], [6.267, 1.923, 18.026], [10.364, 3.279, 12.908], [3.832, 1.315, 16.665], [3.749, 8.419, 15.801], [6.031, 10.461, 15.927], [8.617, 4.568, 15.48], [8.193, 9.814, 17.407], [7.689, 6.391, 20.16], [0.848, 8.24, 22.975], [10.48, 9.116, 15.894], [5.586, 10.037, 21.083], [5.805, 1.289, 23.03], [1.644, 0.367, 19.165], [8.843, 3.308, 17.853], [7.083, 4.962, 19.387], [4.943, 10.017, 18.506], [7.208, 4.184, 14.572], [0.335, 0.852, 18.212], [4.344, 5.787, 16.096], [3.442, 8.335, 22.339], [4.522, 7.526, 18.328], [2.004, 6.816, 17.35], [8.882, 0.641, 14.938], [8.044, 8.494, 14.826], [6.058, 8.288, 23.148]]}, "structure_after_r2SCAN": {"cell_angstrom": [10.5, 10.5, 32.0], "elements": "O Si Si O O Si Si O O Si O O O O O O Si Si O O O O O Si O O O O O Si O O Si Si Si O O O O O Si O Si O O Si O Si O O O O O O Si Si Si O Si O Si O O O O O Si Si Si O O O O O Hf O O O O O Hf O Hf O Hf O O O O Hf O O O O O Hf O Hf Hf O Hf O O Hf Hf O O O O Hf O O Hf O O Hf Hf O Hf Hf O Hf Hf O O O Hf O O O O Hf O Hf O O Hf Hf O O O O O O Nb O Tc Tc O O Tc O Nb O O O O O O O Tc O O O O Tc O O O Tc O O O O O O O O", "tags": "1000100101101101111100110000111110100111001011001001100111001011001001112222122121212212112222211222212112121122122112121111112121122112221111111111111111111111111111111111111111", "positions_angstrom": [[1.904, 2.336, 10.859], [0.858, 0.258, 6.672], [0.683, 7.931, 6.324], [0.767, 7.976, 7.954], [6.716, 5.812, 14.193], [5.648, 7.048, 6.578], [1.409, 3.101, 6.737], [4.183, 6.167, 12.467], [6.904, 7.275, 5.526], [2.703, 1.779, 12.186], [0.057, 9.455, 12.196], [8.52, 2.298, 8.199], [4.271, 2.162, 11.86], [5.182, 10.459, 11.317], [2.857, 6.079, 8.044], [2.397, 0.18, 12.356], [2.561, 6.379, 12.273], [4.985, 1.394, 10.608], [8.838, 7.611, 11.3], [1.9, 9.02, 10.305], [10.346, 3.455, 6.479], [1.143, 9.414, 5.79], [2.314, 2.648, 13.48], [9.306, 9.151, 11.201], [4.306, 6.373, 5.923], [8.108, 4.556, 6.978], [7.948, 8.412, 7.611], [8.141, 2.042, 5.726], [7.924, 9.951, 11.578], [7.676, 2.618, 9.557], [9.237, 5.134, 11.585], [2.2, 6.119, 10.694], [5.357, 6.665, 11.45], [8.178, 8.204, 5.99], [6.417, 9.453, 11.171], [1.36, 10.481, 8.195], [1.685, 6.778, 5.796], [3.917, 1.595, 9.372], [6.497, 9.181, 9.592], [2.191, 7.93, 12.642], [8.206, 0.493, 6.28], [6.148, 6.028, 7.727], [9.118, 3.604, 12.039], [6.993, 0.261, 7.375], [1.772, 5.283, 13.165], [1.662, 9.292, 11.912], [1.627, 2.932, 8.324], [8.802, 3.104, 6.803], [9.908, 9.434, 9.71], [5.395, 8.51, 7.308], [6.852, 3.969, 9.229], [8.771, 2.689, 10.762], [4.648, 6.561, 9.98], [9.749, 0.4, 6.794], [2.838, 5.842, 6.45], [2.724, 2.734, 9.508], [8.267, 6.192, 10.863], [6.755, 5.84, 11.37], [6.639, 9.308, 8.043], [1.596, 1.596, 6.104], [1.235, 3.837, 13.698], [2.412, 4.269, 6.164], [5.87, 8.129, 11.894], [6.484, 1.665, 10.063], [9.667, 7.594, 5.801], [8.064, 9.692, 5.285], [3.307, 5.736, 9.557], [0.899, 9.18, 9.045], [7.376, 5.182, 8.295], [8.358, 6.047, 9.247], [7.833, 3.442, 13.079], [3.537, 4.134, 9.641], [5.088, 6.513, 24.884], [4.758, 8.263, 26.695], [3.609, 10.013, 26.269], [7.567, 4.763, 26.649], [1.419, 4.769, 23.023], [10.011, 8.266, 26.692], [7.609, 10.017, 24.689], [1.007, 1.264, 23.004], [0.946, 1.263, 25.162], [3.034, 1.878, 18.973], [6.202, 4.762, 25.17], [1.757, 5.482, 20.412], [3.612, 3.013, 26.266], [2.314, 4.769, 26.645], [3.726, 3.136, 21.161], [7.615, 6.507, 24.687], [4.02, 4.77, 18.834], [7.939, 2.869, 19.344], [5.085, 3.013, 24.876], [5.084, 10.016, 24.884], [10.337, 6.517, 24.879], [2.313, 1.263, 26.635], [10.01, 4.769, 26.695], [7.419, 10.013, 22.519], [7.854, 7.947, 19.134], [8.865, 6.514, 26.272], [6.2, 1.266, 25.174], [10.008, 1.259, 26.69], [8.864, 3.014, 26.277], [6.444, 2.571, 20.782], [2.36, 3.017, 24.683], [2.284, 2.916, 22.601], [2.266, 6.525, 22.321], [7.616, 3.014, 24.691], [8.821, 9.438, 21.282], [10.336, 3.017, 24.887], [9.714, 6.254, 19.883], [9.129, 9.614, 19.31], [10.33, 10.014, 24.874], [7.569, 8.263, 26.641], [1.221, 6.936, 18.969], [2.36, 10.01, 24.682], [2.364, 6.513, 24.682], [5.799, 6.509, 22.516], [10.15, 1.564, 21.385], [4.754, 1.268, 26.695], [4.54, 8.637, 20.218], [3.612, 6.512, 26.27], [6.438, 4.643, 23.023], [7.477, 2.959, 22.545], [4.884, 1.332, 21.381], [2.685, 9.749, 18.176], [3.998, 5.735, 22.363], [0.985, 10.53, 20.628], [0.951, 4.768, 25.168], [1.477, 3.829, 18.098], [2.317, 8.265, 26.639], [8.92, 3.317, 21.154], [3.547, 1.187, 22.857], [8.864, 10.013, 26.271], [7.566, 1.268, 26.65], [2.428, 9.899, 22.482], [7.968, 6.399, 21.8], [4.757, 4.759, 26.69], [0.95, 8.267, 25.164], [6.198, 8.265, 25.17], [10.523, 6.044, 17.412], [5.858, 7.13, 20.644], [8.694, 1.257, 22.718], [1.147, 2.811, 20.934], [0.872, 3.968, 15.256], [10.703, 8.58, 18.959], [2.723, 3.964, 19.62], [8.974, 1.157, 19.689], [5.62, 0.839, 17.188], [4.112, 7.215, 16.836], [6.289, 3.443, 15.474], [3.46, 10.459, 20.615], [9.273, 10.142, 15.699], [2.697, 7.756, 20.101], [10.574, 4.305, 16.98], [6.589, 2.109, 17.984], [10.441, 3.296, 12.865], [4.187, 1.457, 16.589], [4.177, 8.484, 15.742], [6.437, 10.659, 15.888], [8.811, 4.662, 15.509], [8.6, 10.015, 17.378], [8.024, 6.468, 20.086], [1.264, 8.28, 22.942], [10.9, 9.703, 15.756], [5.972, 10.096, 21.058], [6.216, 1.318, 23.011], [1.995, 0.483, 19.081], [9.172, 3.488, 17.907], [7.34, 5.038, 19.388], [5.316, 10.185, 18.448], [7.394, 4.344, 14.603], [0.644, 0.964, 18.187], [4.798, 5.866, 16.122], [3.83, 8.457, 22.246], [4.948, 7.668, 18.285], [2.434, 6.917, 17.306], [9.16, 1.241, 15.136], [8.488, 9.083, 14.652], [6.465, 8.328, 23.118]]}, "run_times": ["melt and quench of 2 cells with the learned potential PET-MAD, 64 runs (178 atoms): 2,289 to 5,426 s each on 4 vCPUs (AMD EPYC, Intel Xeon).", "r²SCAN relaxation, 127 runs (178 atoms): 216 to 880 s each on 16 vCPUs (AMD EPYC, Intel Xeon).", "HSE06 single point, 4 runs (178 atoms): 954 to 1,669 s each on 16 vCPUs (AMD EPYC, Intel Xeon)."]}